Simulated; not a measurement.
{"formula": "LaTe2", "space_group": "P4/nmm", "property": "Seebeck coefficient against doping and temperature", "of": {"carriers": "holes"}, "method": {"name": "Boltzmann equation at a constant relaxation time, on HSE06's bands with spin–orbit coupling, as our own script fitted them to its levels and r²SCAN's", "program": "The DFT code and BoltzTraP2 26.3.1", "known_error": "In our tests on five undoped semimetals at 300 K, it had the wrong sign in two, and missed the measured coefficients by 8 to 79 μV/K, while it gave another, Fe₂VAl, a false gap of about 1 eV. In later tests with the DFT code on ScAs and WSi₂, whose bands overlap by over 1 eV, it had the right signs, and missed their small coefficients by up to 7 μV/K. Our only test on a doped crystal whose bands overlap by over 0.1 eV in r²SCAN was Cu₃SbSe₄, which is really a semiconductor, and there it missed measured coefficients by up to 370 μV/K."}, "notes": ["Each mass is that of one parabolic band with as many holes and the same conductivity or Seebeck coefficient. Those are of the holes alone, and count the undoped crystal's own among them. The Seebeck mass is null where no such band was found.", "While one sign of carrier conducts, the coefficient depends on how the relaxation time changes with energy, and not on its length. The second set of values has scattering in proportion to the density of states, which in doped crystals missed measurements by more, nearly always falling short, and sometimes had the wrong sign. Among undoped semimetals it had the measured sign in CoSi, NbP, NbAs, TaAs and ScAs, but on r²SCAN's bands not in Fe₂VAl.", "Doping only moves the Fermi level in the static crystal's bands, which is crude at 10²¹ per cm³. Phonon drag and polarons are left out, and whether the crystal can be so doped or so heated isn't calculated.", "The remaining notes are on the crystal's structure and ground state.", "A measured crystal that otherwise matches it is reported with a distortion to a lower symmetry, which the calculated one lacks."], "caution": "Some of these results are doubtful; see the notes after them.", "structure": {"origin_choice": 2, "cell": {"a": 4.551, "c": 9.216}, "sites": [["La", "2c", 0.25, 0.25, 0.2731], ["Te", "2a", 0.75, 0.25, 0], ["Te", "2c", 0.25, 0.25, 0.6334]], "relaxed_in": "r²SCAN+rVV10", "starting_structure": "a calculated one from the Materials Project"}, "values": {"seebeck_coefficient_microvolt_per_K": null}, "ground_state": {"method": "r²SCAN+rVV10", "program": "dft", "energy_above_hull_meV_per_atom": 0, "magnetic_order": "none"}, "notes_on_the_results": {"notes": ["The interpolation misses further points by about 46 meV, which is more than our check allows. So the figures are only a guide, and aren't counted as this crystal's values.", "The bands are r²SCAN's, corrected by a fit to HSE06's own levels at 65 k-points. Near the edges the fit misses a point that is left out of it by about 27 meV, on average.", "The bands have an overlap of 4.46 eV, against an overlap of 3.41 eV in r²SCAN with spin–orbit coupling. A narrow gap or an overlap can change much with the method, and these results with it. HSE06 was made self-consistent on a thin k-mesh, which can widen a narrow gap by about 0.05 eV. HSE06 places f bands only roughly, so these results would be unreliable if the narrow f bands of La lay near a band edge, which this calculation doesn't tell.", "Within 0.3 eV of their top, the valence bands have maxima at M (one valley). Valleys with a barrier of under 15 meV between them count as one.", "BoltzTraP2 interpolated the bands from 672 k-points that symmetry leaves distinct, and misses further points in and around the overlap by about 46 meV.", "If the real crystal has a gap, even HSE06 may leave it too narrow or closed, since the structure was relaxed without one, which can move the bonds that set it.", "The undoped crystal's own electrons and holes change the coefficient by 10 μV/K or more up to 10²⁰ per cm³ at 300 K, up to 10²⁰ at 600 K and up to 10²¹ at 900 K, and the second set's often at heavier doping and lower temperature too. Those values, of which some even have their sign reversed, hang on the overlap, and on giving electrons and holes the same relaxation time.", "The undoped values hang on the overlap, and the coefficient above all on the assumption that electrons and holes have the same relaxation time.", "The values without an axis are for grains of all orientations side by side. It can conduct under 5% as well along c as it does at best, so the coefficient there is of little use, and a few carriers of the other sign can set it.", "The highest power factor is sought among the dopings of 10¹⁷ to 10²¹ per cm³ that give the coefficient the carriers' own sign, and leave the Fermi level within 0.5 eV of the overlap. At 600 and 900 K it is still rising at one of those limits. At 300, 600 and 900 K its coefficient is under 100 μV/K in size, so the carriers' own conduction of heat would leave a poor thermoelectric."]}, "run_times": {"this_property": ["r²SCAN single point, 2 runs (6 atoms): 5 s (75 k-points) and 8 s (486 k-points) on 4 vCPUs (AMD EPYC).", "r²SCAN single point with band energies (6 atoms, 216 k-points, bands at 121 k-points): 21 s on 4 vCPUs (AMD EPYC).", "r²SCAN+SOC single point with band energies, 9 runs (6 atoms, 294 k-points): from 9 s (bands at 6 k-points) to 36 s (bands at 130 k-points) on 16 vCPUs (AMD EPYC), summing to 3.0 min.", "Gaussian-process model of a hybrid's correction to the bands, 4 runs: 1 s each on 4 vCPUs (Intel Xeon), summing to 4 s.", "HSE06+SOC single point with band energies, 3 runs (6 atoms, 18 k-points, light settings): from 50 s (bands at 11 k-points) to 65 s (bands at 28 k-points) on 16 vCPUs (AMD EPYC), summing to 3.0 min.", "BoltzTraP2, band interpolation and Boltzmann transport (6 atoms, 18 bands, 672 irreducible k-points): 21 s on 4 vCPUs (Intel Xeon).", "BoltzTraP2, band interpolation and search for valleys (6 atoms, 18 bands, 672 irreducible k-points): 13 s on 4 vCPUs (Intel Xeon).", "Together these used 1.7 vCPU-hours."]}}